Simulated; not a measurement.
{"formula": "CaRhIn4", "space_group": "Cmcm", "property": "relaxed structure and formation energy", "method": {"name": "r²SCAN", "program": "dft", "known_error": "On alloys and other crystals with few anions or none in our tests, it missed measured formation enthalpies by 0.05 eV per atom and volumes by 1.5% on average. Its competing phases and elements may have used any of our builds. Put on one zero, their energies agreed within 0.13 meV per atom in nine of ten, but about one magnetic run in fifty ended in another state."}, "notes": ["A learned potential took the relaxation's first steps, and DFT finished it. No distortion of lower symmetry was looked for, except any that an order of spins or orbitals brings, so the crystal may be unstable against one.", "The hull is built from a list of measured and predicted phases of these elements, in the same method. Most of those were relaxed by a learned potential and then loosely by DFT, which in a few left the potential's cell as it was.", "In our tests the cohesive energies of 22 transition metals missed by 0.4 eV per atom on average, and a compound carries its elements' errors in proportion.", "The states at the Fermi level are averaged over about 0.1 eV.", "A label such as In1 counts that element's sites, in the structure's order.", "The formation energy is relative to fcc Ca, fcc Rh and tetragonal In."], "structure": {"cell": {"a": 4.463, "b": 16.828, "c": 7.423}, "sites": [["Ca", "4c", 0, 0.3718, 0.25], ["Rh", "4c", 0, 0.7254, 0.25], ["In", "4a", 0, 0, 0], ["In", "4c", 0, 0.5677, 0.25], ["In", "8f", 0, 0.1848, 0.0485]], "relaxed_in": "r²SCAN", "before_relaxation": {"source": "a calculated one from the Alexandria database", "space_group": "Cmcm", "cell": {"a": 4.483, "b": 17.013, "c": 7.491}, "sites": [["Ca", "4c", 0, 0.3717, 0.25], ["Rh", "4c", 0, 0.7256, 0.25], ["In", "4a", 0, 0, 0], ["In", "4c", 0, 0.5677, 0.25], ["In", "8f", 0, 0.184, 0.0476]]}}, "values": {"formation_energy_eV_per_atom": -0.497, "energy_above_hull_meV_per_atom": 26, "cohesive_energy_eV_per_atom": 3.35, "band_gap_eV": 0.0, "states_at_fermi_level_per_eV_per_atom": 0.42, "unenhanced_sommerfeld_coefficient_mJ_per_K2_per_mol_of_atoms": 0.99, "density_g_per_cm3": 7.18, "volume_Å3_per_atom": 23.23, "magnetic_order": "none", "dimensions_of_bonding": 3, "is_polar": false, "nearest_neighbours_Å": {"Rh–In": 2.65, "In–In": 2.99, "Ca–In": 3.29}, "neighbours": {"Ca": "13 In at 3.29 to 3.85 Å and 2 Rh at 3.32 Å", "Rh": "7 In (1 at 2.65, 2 at 2.68 and 4 at 2.77 Å) and 2 Ca at 3.32 Å", "In1": "8 In (4 at 3.12, 2 at 3.13 and 2 at 3.71 Å) and 4 Ca at 3.62 Å [distorted cuboctahedron]", "In2": "1 Rh at 2.65 Å, 8 In (4 at 3.12 and 4 at 3.33 Å) and 3 Ca (1 at 3.30 and 2 at 3.85 Å)", "In3": "3 Rh (1 at 2.68 and 2 at 2.77 Å), 6 In at 2.99 to 3.33 Å and 3 Ca (2 at 3.29 and 1 at 3.48 Å)"}, "lowest_mixture_of_other_formulas": [{"formula": "CaIn2", "space_group": "P6_3/mmc", "share_of_atoms": 0.5, "formation_energy_eV_per_atom": -0.594, "structure_is_from": "the Materials Project"}, {"formula": "RhIn3", "space_group": "P4_2/mnm", "share_of_atoms": 0.296, "formation_energy_eV_per_atom": -0.392, "structure_is_from": "the Materials Project"}, {"formula": "Rh5In6", "space_group": "P-3m1", "share_of_atoms": 0.204, "formation_energy_eV_per_atom": -0.512, "structure_is_from": "our own calculations"}], "energy_above_that_mixture_meV_per_atom": 21}, "notes_on_the_results": {"notes": ["The crystal lies 26 meV per atom above another structure of this formula, one from the Materials Project in space group Pmma. That structure has a formation energy of −0.523 eV per atom and 23.0 Å³ per atom, and is listed with 12 atoms in its primitive cell. On its own mesh of k-points, that structure's gap is zero in r²SCAN. The Materials Project or the COD lists a sample in that space group.", "No lower state came from starting with parallel or opposed spins."]}, "run_times": {"relaxation_and_ground_state": ["The learned potential PET-MAD, first guess at the structure, which DFT may not use (12 atoms): 14 s on 4 vCPUs (AMD EPYC).", "r²SCAN single point, 6 runs (12 atoms): from 17 s (144 k-points, light settings) to 58 s (144 k-points, spin-polarised, light settings) on 4 vCPUs (Intel Xeon), summing to 3.1 min.", "r²SCAN single point, 5 runs: from 10 s (24 atoms, 72 k-points, spin-polarised, light settings) to 39 s (24 atoms, 96 k-points, spin-polarised, light settings) on 16 vCPUs, summing to 2.0 min.", "r²SCAN relaxation, 2 runs (12 atoms): 16 s (160 k-points, 5 steps) and 47 s (360 k-points, 4 steps) on 16 vCPUs (Intel Xeon).", "r²SCAN single point with band energies (12 atoms, 162 k-points, bands at 152 k-points): 10 s on 16 vCPUs (AMD EPYC).", "Together these used 64 vCPU-minutes."]}}